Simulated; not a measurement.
{"formula": "Ag3Sb", "space_group": "Pmm2", "property": "surface energy and work function", "of": {"face": "(0 0 1)", "terminations": ["half a plane of Sb, with Ag at 0.93 Å beneath it as cut", "half a plane of Sb, with Ag at 1.80 Å beneath it as cut"]}, "method": {"name": "r²SCAN on a slab", "program": "dft", "known_error": "In our r²SCAN tests, work functions were 0.2 eV too low on average and up to 0.7 (37 faces of 16 crystals), and five elements' mean surface energies within 21% of measurement; compounds' are untested."}, "notes": ["The surface stress is rough: in our test on one face of a metal, it went from 0.8 to 1.9 N/m with the mesh and the thickness.", "The cut leaves half of one plane on each side, and a face that ends in a whole plane can have very different values.", "The cut breaks 32.8 Ag–Sb (2.95 to 3.09 Å) and 13.1 Ag–Ag (3.18 Å) bonds per nm², for the two new faces together.", "The slab's two sides differ, so its energy and stress are their means, and any pair of numbers is in the order of the terminations.", "The slab is bare and stoichiometric. A learned potential (PET-OMat) chose its cut and starting positions, from which r²SCAN relaxed it, with its middle held. A reconstruction may have been missed, and no other thickness was tried.", "The values leave out spin–orbit coupling.", "The remaining notes are on the crystal's structure and ground state.", "A real form can lie above another if it is made at high pressure or temperature. DFT can also misrank two forms, as r²SCAN puts rutile above anatase, and hcp Co above bcc."], "values": {"mean_surface_energy_J_per_m2": 0.46, "work_function_eV": [4.37, 4.71], "mean_tensile_surface_stress_averaged_over_directions_N_per_m": 0.3, "outer_atoms_move_out_from_slab_middle_A": [{"Sb": -0.46}, {"Sb": -0.48}]}, "structure": {"cell": {"a": 3.261, "b": 4.681, "c": 5.165}, "sites": [["Ag", "1a", 0, 0, 0], ["Ag", "1b", 0, 0.5, 0.329], ["Ag", "1c", 0.5, 0, 0.4712], ["Sb", "1d", 0.5, 0.5, 0.82]], "relaxed_in": "r²SCAN", "starting_structure": "a calculated one from the Materials Project", "slab": {"atoms": 24, "thickness_A": 15.5, "surface_cell": {"a": 5.7, "b": 5.7, "gamma": 69.7}}}, "ground_state": {"method": "r²SCAN", "program": "dft", "energy_above_hull_meV_per_atom": 115, "magnetic_order": "none"}, "notes_on_the_results": {"notes": ["Another cut of this face gives 0.57 J/m², as the mean of its two sides.", "The remaining notes are on the crystal's structure and ground state.", "Another structure of this formula, a measured one (COD 1510041) in space group Pmmn, lies 70 meV per atom below the crystal."]}, "run_times": {"this_property": ["The learned potential PET-OMat, first guess at the structure, which DFT may not use (4 atoms): 6 s on 4 vCPUs (AMD EPYC).", "The learned potential PET-OMat, screening and relaxations of candidate slabs, 3 runs (at most 112 atoms): from 20 s (1 face) to 2.2 min (12 faces) on 16 vCPUs (AMD EPYC), summing to 2.9 min.", "r²SCAN relaxation in a fixed cell, 5 runs (cell with vacuum): from 19 s (12 atoms, 96 k-points, 4 steps) to 1.9 min (24 atoms, 48 k-points, 10 steps) on 16 vCPUs (Intel Xeon), summing to 4.8 min.", "r²SCAN single point, 7 runs: from 19 s (12 atoms, 204 k-points, cell with vacuum) to 1.8 min (24 atoms, 99 k-points, cell with vacuum) on 16 vCPUs (Intel Xeon), summing to 5.0 min.", "r²SCAN single point, 3 runs (4 atoms): from 30 s (2,618 k-points) to 48 s (2,592 k-points) on 4 vCPUs (Intel Xeon), summing to 1.8 min.", "Together these used 3.5 vCPU-hours.", "These runs were for 5 cuts of its faces together."]}}